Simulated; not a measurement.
{"formula": "La3AgO6", "space_group": "P2/m", "property": "spin–orbit splittings at the band edges", "method": {"name": "r²SCAN with spin–orbit coupling", "program": "dft", "known_error": "In our tests on 11 semiconductors with no atom heavier than tellurium, r²SCAN's split-off energies were typically 5% under the measured ones (in Carrier and Wei, arXiv:cond-mat/0403409), while its gaps are usually too narrow, and its spin splittings have had only one test against measurement (Sakano et al., arXiv:1205.3005)."}, "notes": ["The bands, and so the gap, were made self-consistent with spin–orbit coupling, with no atom moved.", "The crystal has an inversion, which with time reversal keeps every level twofold, so no band's spins are split.", "Coordinates of k are in the reciprocal axes of the conventional cell.", "The remaining notes are on the crystal's structure and ground state.", "In our tests on oxides and fluorides of Cu or Ag that is beyond divalent, the gap in r²SCAN was typically 45 to 65% narrower than HSE06's, which may itself be too wide."], "values": {"r²SCAN_gap_without_the_coupling_eV": 1.42, "r²SCAN_gap_with_the_coupling_eV": 1.42, "valence_top_at": "zone-boundary point k = (0.5, 0, 0)", "conduction_bottom_at": "zone-boundary point k = (0, 0.5, 0.5)", "valence_spin_splitting_meV": 0, "valence_spin_splitting_coefficient_α_eV_Å": 0, "conduction_spin_splitting_meV": 0, "conduction_spin_splitting_coefficient_α_eV_Å": 0}, "structure": {"cell": {"a": 3.979, "b": 5.754, "c": 6.978, "beta": 104.16}, "sites": [["Ag", "1a", 0, 0, 0], ["La", "1c", 0, 0, 0.5], ["La", "2n", 0.3854, 0.5, 0.2258], ["O", "2l", 0.5, 0.2538, 0.5], ["O", "4o", 0.1375, 0.2487, 0.8332]], "relaxed_in": "r²SCAN", "starting_structure": "a calculated one, made by putting other elements into a structure from the Materials Project or the Crystallography Open Database and relaxing it with the learned potential PET-OMat"}, "ground_state": {"method": "r²SCAN", "program": "dft", "energy_above_hull_meV_per_atom": 0, "magnetic_order": "none"}, "notes_on_the_results": {"notes": ["Without the coupling, neither edge is a threefold level that lies clear of the other bands, so no split-off energy is given.", "The remaining notes are on the crystal's structure and ground state.", "The crystal's relaxation began in space group P-1 with 10 atoms in the primitive cell, and ended within 0.03 Å of the higher symmetry of space group P2/m."]}, "run_times": {"this_property": ["r²SCAN+SOC single point with band energies (10 atoms, 60 k-points, with a search for the band edges over many further k-points): 15 s on 16 vCPUs (AMD EPYC)."]}}